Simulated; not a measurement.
{"formula": "Na3Fe2S4", "space_group": "Pnma", "property": "band gap and magnetic moments under pressure", "method": {"name": "r²SCAN, from cells of slightly less and more volume with the shape and atoms relaxed, at 0 K", "program": "dft", "known_error": "In our tests of r²SCAN on nine mostly stiff crystals without moments, the gap's dE/d ln V was on average 1.0 eV from the measured one and its dE/dP 7 meV per GPa, though a soft crystal's error per GPa can be many times that, and those tests say nothing of a magnet's slopes."}, "notes": ["The remaining notes are on the crystal's structure and ground state.", "A real form can lie above another if it is made at high pressure or temperature. DFT can also misrank two forms, as r²SCAN puts rutile above anatase, and hcp Co above bcc.", "r²SCAN can choose the wrong magnetic order, or give one to a crystal that really has none."], "caution": "Some of these results are doubtful; see the notes after them.", "values": {"gap_slope_with_pressure_meV_per_GPa": -27.5, "gap_slope_with_log_volume_eV": 0.73, "least_direct_gap_slope_with_log_volume_eV": 0.22, "log_moment_slope_with_log_volume": 0.17, "hydrostatic_bulk_modulus_GPa": 26.5}, "structure": {"cell": {"a": 6.623, "b": 10.546, "c": 10.68}, "sites": [["Na", "4c", 0.0793, 0.25, 0.2343], ["Na", "8d", 0.0334, 0.086, 0.853], ["Fe", "8d", 0.0442, 0.1202, 0.5306], ["S", "4c", 0.2985, 0.25, 0.463], ["S", "4c", 0.3677, 0.25, 0.8398], ["S", "8d", 0.1671, 0.555, 0.6306]], "relaxed_in": "r²SCAN", "starting_structure": "a measured one from the Crystallography Open Database"}, "ground_state": {"method": "r²SCAN", "program": "dft", "energy_above_hull_meV_per_atom": 8, "band_gap_eV": 1.31, "magnetic_order": "antiferromagnetic"}, "notes_on_the_results": {"notes": ["With 2% less and more volume (steps of 0.02 in ln V), and the shape and atoms relaxed, in the same magnetic order, the pressure changes by +0.56 and −0.50 GPa, which is a bulk modulus of 26.5 GPa. Each 1% of volume changes a by 0.34%, b by 0.25% and c by 0.41%.", "The r²SCAN gap changes by −15 meV when squeezed and by +14 meV when stretched, so dE/d ln V is 0.73 eV and dE/dP is −27.5 meV per GPa.", "The least direct gap changes by −5 meV when squeezed and by +4 meV when stretched, so its dE/d ln V is 0.22 eV and its dE/dP is −8.4 meV per GPa.", "The integral of the spin density's size, which is 0.90 μB per atom, changes by −0.35% when squeezed and by +0.32% when stretched, so d ln m/d ln V is 0.17.", "A slope of under 1 eV in the volume is within the method's error, so even its sign is unsure.", "The remaining notes are on the crystal's structure and ground state.", "The crystal lies 8 meV per atom above another structure of this formula, one from our own calculations in space group C2/c.", "Without a U, the gap in r²SCAN of a compound with moments on an open d shell can be several times too narrow."]}, "run_times": {"this_property": ["r²SCAN relaxation in a fixed cell, 6 runs (36 atoms, 54 k-points, spin-polarised): from 36 s (2 steps) to 2.4 min (3 steps) on 16 vCPUs, summing to 7.4 min.", "r²SCAN single point with band energies, 3 runs (36 atoms, 54 k-points, bands at 21 k-points, spin-polarised): 31 s to 2.2 min each on 16 vCPUs, summing to 4.0 min.", "Together these used 3.1 vCPU-hours."]}}